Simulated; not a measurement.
{"formula": "BaCaPd2Ga2", "space_group": "P-3m1", "property": "relaxed structure and formation energy", "method": {"name": "r²SCAN", "program": "dft", "known_error": "On alloys and other crystals with few anions or none in our tests, it missed measured formation enthalpies by 0.05 eV per atom and volumes by 1.5% on average. Its competing phases and elements may have used any of our builds. Put on one zero, their energies agreed within 0.13 meV per atom in nine of ten, but about one magnetic run in fifty ended in another state."}, "notes": ["The hull is built from a list of measured and predicted phases of these elements, in the same method. Most of those were relaxed by a learned potential and then loosely by DFT, which in a few left the potential's cell as it was.", "In our tests the cohesive energies of 22 transition metals missed by 0.4 eV per atom on average, and a compound carries its elements' errors in proportion.", "The states at the Fermi level are averaged over about 0.1 eV.", "Our list of phases has no other structure of this formula, so none was compared."], "values": {"formation_energy_eV_per_atom": -0.685, "energy_above_hull_meV_per_atom": 55, "cohesive_energy_eV_per_atom": 3.68, "band_gap_eV": 0.0, "states_at_fermi_level_per_eV_per_atom": 0.49, "unenhanced_sommerfeld_coefficient_mJ_per_K2_per_mol_of_atoms": 1.15, "density_g_per_cm3": 6.17, "volume_Å3_per_atom": 23.78, "magnetic_order": "none", "dimensions_of_bonding": 3, "is_polar": false, "nearest_neighbours_Å": {"Pd–Ga": 2.57, "Ca–Pd": 3.09, "Ba–Ga": 3.54}, "neighbours": {"Ba": "6 Ga at 3.54 Å and 6 Pd at 3.55 Å", "Ca": "6 Pd at 3.09 Å and 6 Ga at 3.09 Å", "Pd": "3 Ga at 2.57 Å, 3 Ca at 3.09 Å and 3 Ba at 3.55 Å [1 more Ga at 3.44 Å]", "Ga": "3 Pd at 2.57 Å, 3 Ca at 3.09 Å and 3 Ba at 3.54 Å [1 more Pd at 3.44 Å]"}, "lowest_mixture_of_other_formulas": [{"formula": "BaPdGa", "space_group": "P2_13", "share_of_atoms": 0.423, "formation_energy_eV_per_atom": -0.705, "structure_is_from": "Alexandria"}, {"formula": "Ca4Pd4Ga3", "space_group": "C2/c", "share_of_atoms": 0.423, "formation_energy_eV_per_atom": -0.79, "structure_is_by_analogy": true}, {"formula": "BaGa2", "space_group": "P6/mmm", "share_of_atoms": 0.077, "formation_energy_eV_per_atom": -0.577, "structure_is_from": "the Materials Project"}, {"formula": "CaPd3Ga2", "space_group": "Imma", "share_of_atoms": 0.077, "formation_energy_eV_per_atom": -0.818, "structure_is_from": "our own calculations"}], "energy_above_that_mixture_meV_per_atom": 55}, "structure": {"cell": {"a": 4.449, "c": 8.323}, "sites": [["Ba", "1a", 0, 0, 0], ["Ca", "1b", 0, 0, 0.5], ["Pd", "2d", "1/3", "2/3", 0.2944], ["Ga", "2d", "1/3", "2/3", 0.7074]], "relaxed_in": "r²SCAN", "before_relaxation": {"source": "a calculated one from the Alexandria database", "space_group": "P-3m1", "cell": {"a": 4.527, "c": 8.185}, "sites": [["Ba", "1a", 0, 0, 0], ["Ca", "1b", 0, 0, 0.5], ["Pd", "2d", "1/3", "2/3", 0.2994], ["Ga", "2d", "1/3", "2/3", 0.7033]]}}, "notes_on_the_results": {"notes": ["DFT reaches this structure both by itself and after a learned potential has taken the relaxation's first steps. No distortion of lower symmetry was looked for, except any that an order of spins or orbitals brings, so the crystal may be unstable against one.", "The formation energy is relative to bcc Ba, fcc Ca, fcc Pd (ferromagnetic in r²SCAN, unlike the real metal; the moments lower that metal by about 10 meV per Pd atom) and α-Ga.", "No lower state came from starting with parallel or opposed spins."]}, "run_times": {"relaxation_and_ground_state": ["The learned potential PET-MAD, first guess at the structure, which DFT may not use (6 atoms): 14 s on 4 vCPUs (AMD EPYC).", "r²SCAN single point, 10 runs: from 8 s (6 atoms, 75 k-points, spin-polarised) to 21 s (12 atoms, 144 k-points, spin-polarised, light settings) on 4 vCPUs (AMD EPYC), summing to 2.4 min.", "r²SCAN single point, 2 runs (12 atoms, 144 k-points, spin-polarised, light settings): 15 s each on 16 vCPUs (AMD EPYC).", "r²SCAN relaxation, 3 runs (6 atoms): from 7 s (375 k-points, 2 steps) to 26 s (375 k-points, 8 steps) on 4 vCPUs (AMD EPYC), summing to 45 s.", "r²SCAN relaxation (6 atoms, 726 k-points, 6 steps): 13 s on 16 vCPUs (AMD EPYC).", "r²SCAN single point with band energies (6 atoms, 375 k-points, bands at 208 k-points): 16 s on 4 vCPUs (AMD EPYC).", "Together these used 26 vCPU-minutes."]}}